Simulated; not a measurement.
{"formula": "MgVF4", "space_group": "Cmmm", "property": "phonon spectrum", "method": {"name": "harmonic phonons by finite displacements in r²SCAN+U", "program": "The DFT code for the forces and phonopy 4.13 for the dynamical matrices, with our own scripts for the force constants, their interpolation and the sums", "known_error": "In our tests of r²SCAN on magnetic insulators, mostly with a U, the highest optical frequency at Γ, without any longitudinal shift, was typically 1% from the measured one and at worst 35% (17 crystals), and the entropy, which lacks the spins' part, up to 22% too low (4). Those tests had phonopy's usual interpolation, and not this one, which hasn't been tested against measurement. It's least sure for the softest sound waves, which it can make too stiff or too soft, and so for the displacements, above all in layers, chains or molecules."}, "notes": ["The force constants are from frozen waves at 10 distinct wavevectors, on a superlattice that is at least 9 Å across.", "Its magnetic state has less symmetry than its space group, as has any distortion that comes with it, which can split modes, and where it makes two kinds of one named point, the softer is listed.", "The LO–TO splitting is from Born charges and ε∞ found by perturbation theory with PBEsol+U, on the crystal as relaxed in PBEsol+U, with a U of 2.4 eV on V, so the longitudinal modes and the highest frequency are less sure than the rest.", "The optical frequencies at Γ are without the shift of the longitudinal modes.", "On a superlattice under 10 Å across the displacements may be off by 5% or more, since it has few of the long waves on which they rest.", "The sums over the modes are given whether or not the crystal survives to each temperature, and leave out anharmonicity, thermal expansion and the spins' part.", "An instability between the calculated wavevectors could be missed, as could a weak one to a uniform strain.", "The Debye temperature is that of a Debye spectrum with the same mean frequency, and can lie far from the usual one, which rests on the sound waves.", "Wavevectors q are in the reciprocal axes of the conventional cell.", "The remaining notes are on the crystal's structure and ground state.", "In our tests on five chlorides and bromides, the gap in r²SCAN with a U was up to 1.5 eV too narrow. We have tested no fluoride, whose gap may be several eV too narrow.", "r²SCAN+U can choose the wrong magnetic order, or give one to a crystal that really has none."], "values": {"has_imaginary_modes": false, "highest_frequency_cm-1": 606, "optical_frequencies_at_gamma_cm-1": [65, 183, 213, 239, 255, 274, 341, 358, 385, 401, 412, 419, 429, 488, 515], "highest_longitudinal_frequency_at_gamma_cm-1": 606, "frequencies_at_zone_boundary_cm-1": {"q = (1, 0, 0)": [97, 103, 119, 137, 139, 189, 194, 208, 275, 342, 397, 399, 416, 429, 437, 478, 492, 508], "q = (1, 0, 1/2)": [97, 121, 178, 187, 201, 245, 253, 259, 284, 355, 358, 368, 385, 406, 433, 464, 473, 506], "q = (1/2, 1/2, 0)": [113, 119, 122, 128, 185, 188, 227, 273, 286, 289, 342, 346, 401, 408, 450, 453, 556, 573], "q = (0, 0, 1/2)": [149, 177, 191, 193, 207, 209, 211, 265, 269, 342, 364, 369, 385, 404, 446, 462, 489, 512], "q = (1/2, 1/2, 1/2)": [151, 156, 158, 191, 194, 209, 218, 238, 323, 362, 362, 376, 389, 423, 434, 454, 484, 493]}, "dispersion_cm-1": {"(ζ, 0, 0)": {"ζ = 0": [0, 0, 0, 65, 183, 213, 255, 266, 274, 341, 358, 397, 401, 412, 419, 429, 515, 606], "ζ = 1/4*": [26, 49, 85, 91, 175, 206, 249, 256, 274, 340, 366, 369, 404, 410, 431, 435, 524, 598], "ζ = 1/2*": [53, 90, 122, 156, 165, 186, 214, 236, 275, 340, 353, 382, 404, 411, 437, 452, 532, 571], "ζ = 3/4*": [80, 117, 138, 145, 157, 160, 201, 217, 275, 341, 385, 395, 399, 414, 438, 473, 523, 524], "ζ = 1": [97, 103, 119, 137, 139, 189, 194, 208, 275, 342, 397, 399, 416, 429, 437, 478, 492, 508]}, "(0, ζ, 0)": {"ζ = 0": [0, 0, 0, 65, 183, 232, 239, 255, 274, 341, 358, 385, 401, 412, 419, 488, 515, 581], "ζ = 1/4*": [28, 38, 81, 93, 171, 234, 245, 249, 282, 325, 341, 393, 400, 411, 422, 489, 518, 577], "ζ = 1/2*": [58, 76, 109, 149, 152, 221, 234, 252, 289, 294, 341, 397, 412, 412, 427, 491, 512, 562], "ζ = 3/4*": [87, 108, 131, 138, 143, 191, 203, 217, 282, 342, 362, 397, 414, 425, 432, 491, 491, 532], "ζ = 1": [97, 103, 119, 137, 139, 189, 194, 208, 275, 342, 397, 399, 416, 429, 437, 478, 492, 508]}, "(0, 0, ζ)": {"ζ = 0": [0, 0, 0, 65, 184, 213, 239, 255, 274, 341, 358, 385, 411, 419, 429, 488, 515, 561], "ζ = 1/8*": [41, 54, 87, 91, 208, 210, 228, 251, 281, 347, 352, 378, 406, 425, 425, 483, 511, 556], "ζ = 1/4*": [84, 110, 127, 171, 195, 207, 241, 268, 281, 339, 344, 375, 402, 418, 428, 472, 503, 543], "ζ = 3/8*": [127, 162, 165, 183, 195, 225, 234, 247, 301, 320, 355, 382, 389, 409, 433, 464, 495, 523], "ζ = 1/2": [149, 177, 191, 193, 207, 209, 211, 265, 269, 342, 364, 369, 385, 404, 446, 462, 489, 512]}}, "density_of_states": {"bin_width_cm-1": 40, "percent_of_modes": [0, 1, 5, 11, 10, 12, 5, 6, 10, 9, 12, 8, 7, 3, 1, 0]}, "mean_frequency_cm-1": 306, "mean_frequency_by_element_cm-1": {"Mg": 342, "V": 266, "F": 307}, "debye_temperature_of_the_mean_frequency_K": 588, "widest_gap_cm-1": 0, "zero_point_energy_meV_per_atom": 57.0, "vibrational_free_energy_meV_per_atom": {"50 K": 57, "100 K": 56, "200 K": 47, "298 K": 29, "600 K": -62, "1000 K": -239}, "vibrational_entropy_J_per_K_mol_atoms": {"50 K": 0.9, "100 K": 4.4, "200 K": 13.0, "298 K": 20.5, "600 K": 36.2, "1000 K": 48.5}, "isochoric_heat_capacity_J_per_K_mol_atoms": {"50 K": 2.4, "100 K": 8.3, "200 K": 16.7, "298 K": 20.5, "600 K": 23.7, "1000 K": 24.5}, "isochoric_specific_heat_at_298_K_J_per_g_K": 0.812, "mean_on_site_force_constant_N_per_m": {"Mg": 189, "V": 262, "F": 126}, "rms_displacement_along_one_axis_at_298_K_Å": {"Mg": 0.08, "V": 0.074, "F": 0.1}, "rms_displacement_along_one_axis_at_0_K_Å": {"Mg": 0.05, "V": 0.041, "F": 0.061}, "rms_displacement_by_axis_at_298_K_Å": {"Mg": {"a": 0.079, "b": 0.086, "c": 0.075}, "V": {"a": 0.075, "b": 0.074, "c": 0.073}, "F": {"a": 0.101, "b": 0.109, "c": 0.088}}}, "structure": {"cell": {"a": 6.733, "b": 6.71, "c": 3.103}, "sites": [["Mg", "2a", 0, 0, 0], ["V", "2c", 0.5, 0, 0.5], ["F", "4g", 0.2931, 0, 0], ["F", "4j", 0, 0.1896, 0.5]], "relaxed_in": "r²SCAN+U (U = 1 eV on V)", "starting_structure": "a calculated one from the Alexandria database"}, "ground_state": {"method": "r²SCAN+U", "program": "dft", "energy_above_hull_meV_per_atom": 5, "magnetic_order": "antiferromagnetic"}, "notes_on_the_results": {"notes": ["For the interpolation, each force constant, apart from the dipoles' part, which is summed by Ewald's method, is shared among its pair's periodic images, with weights that fall as the seventh power of their distance, and the shares are then adjusted to meet Born and Huang's conditions of rotational invariance and zero stress. That leaves the modes at the superlattice's own wavevectors as they were calculated.", "The zone's boundary is listed only where a wave doubles the cell. The softest mode there has 46% of its kinetic energy on V, 35% on F and 18% on Mg, and moves the atoms mostly along b.", "The spectrum has no gap wider than 6 cm⁻¹.", "The forces are those of its calculated antiferromagnetic order at 0 K.", "The dispersion's lines are in the reciprocal axes of the conventional cell, and run from Γ up to the wave that doubles the primitive cell. A point with * is interpolated, which is least sure for the lowest branches, and can make a real mode imaginary, or an imaginary one real. At ζ = 0 the longitudinal modes have their shift for that direction. On a superlattice under 10 Å across, a low mode with * can be off by half or more, as one was in our test of HfVGe. The moments make some equivalent directions unlike. Each line is only one of those, and its indices don't say which."]}, "run_times": {"this_property": ["r²SCAN+U single point (12 atoms, 128 k-points, spin-polarised): 19 s on 4 vCPUs (AMD EPYC).", "r²SCAN+U single point, 78 runs (spin-polarised): from 7 s (12 atoms, 128 k-points) to 33 s (24 atoms, 64 k-points) on 16 vCPUs, summing to 21 min.", "PBEsol+U single point, 2 runs (12 atoms, spin-polarised): 8 s (64 k-points) and 14 s (256 k-points) on 4 vCPUs (AMD EPYC).", "PBEsol+U relaxation (12 atoms, 64 k-points, spin-polarised, 6 steps): 17 s on 4 vCPUs (AMD EPYC).", "PBEsol+U single point with band energies (12 atoms, 256 k-points, bands at 121 k-points, spin-polarised): 9 s on 16 vCPUs (AMD EPYC).", "PBEsol+U single point with band energies (12 atoms, 256 k-points, bands at 18 k-points, spin-polarised): 17 s on 4 vCPUs (AMD EPYC).", "PBEsol+U DFPT permittivity and Born charges with their ground state (12 atoms, 96 k-points, further k-points of its own for the field's response, spin-polarised): 15 s on 16 vCPUs (AMD EPYC).", "phonopy, phonon spectrum and thermal properties from given force constants (6 atoms): 2 s on 4 vCPUs (AMD EPYC).", "phonopy, phonon spectrum and thermal properties from given force constants (6 atoms): 10 s on 1 vCPU (Intel Xeon).", "phonopy, phonon density of states from given force constants (6 atoms): 4 s on 1 vCPU (Intel Xeon).", "phonopy, phonon dispersion from given force constants (6 atoms): 1 s on 1 vCPU (Intel Xeon).", "Together these used 5.8 vCPU-hours."]}}